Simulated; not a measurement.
{"formula": "K2Zn(CN)4", "space_group": "Fd-3m", "property": "the elastic constants, and the bulk, shear and Young's moduli", "method": {"name": "small strains, starting from the crystal as relaxed in PBE", "program": "our DFT code", "run_in": "PBE", "as_run": ["Our DFT code strained the relaxed crystal, in PBE."], "in_general": "The cell is strained slightly along each independent direction, its atoms are relaxed, and the elastic constants are read from the stresses, in the ground state's own method and magnetic order. The moduli are Hill's means for a dense polycrystal at 0 K. They say how a perfect crystal gives at first, and nothing of when it yields or breaks. Our DFT code, VASP or ABINIT gives the forces and stresses, and our own scripts fit the constants to them. Outside our DFT code they also relax the atoms, and they correct VASP's stress for its cutoff."}, "notes": ["Our DFT code strained the relaxed crystal, in PBE."], "structure": {"origin_choice": 2, "cell": {"a": 12.688}, "sites": [["K", "16c", 0, 0, 0], ["Zn", "8b", 0.375, 0.375, 0.375], ["C", "32e", 0.2836, 0.2836, 0.2836], ["N", "32e", 0.2303, 0.2303, 0.2303]], "relaxed_in": "PBE", "starting_structure": "a calculated one from the Materials Project"}, "values": {"bulk_modulus_in_GPa": 16, "shear_modulus_in_GPa": 5, "Young's_modulus_in_GPa": 13}, "notes_on_the_results": {"notes": ["Elastic constants in GPa (atoms relaxed under strains of about 1%): C₁₁ = 24.4, C₁₂ = 12.5, C₄₄ = 4.0.", "A polycrystal, by Hill's mean: bulk modulus 16.4 GPa, shear modulus 4.7 GPa, Young's modulus 12.9 GPa, Poisson's ratio 0.37."]}, "run_times": {"this_calculation": ["Our DFT code, PBE relaxation in a fixed cell for the elastic constants, 2 runs (22 atoms, 4×4×4 k-mesh, 4 steps): 9 to 15 s each on 16 vCPUs (AMD EPYC).", "Our DFT code, PBE relaxation in a fixed cell for the elastic constants (22 atoms, 4×4×4 k-mesh, 2 steps): 18 s on 4 vCPUs (Intel Xeon).", "Together these used 7.6 vCPU-minutes."]}}